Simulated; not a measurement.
{"formula": "YScO2Se", "space_group": "P2_1/m", "property": "phonon spectrum", "method": {"name": "harmonic phonons by finite displacements in r²SCAN", "program": "The DFT code for the forces and phonopy 4.13 for the interpolation, with our own scripts for the force constants and sums", "known_error": "In our tests of r²SCAN on insulators without moments, the highest optical frequency at Γ, without any longitudinal shift, was typically 1.3% from the measured one (91 crystals) and the entropy at 298 K 1.2% (62), with nine in ten within about 6 and 4%, but one soft polar mode was 30% too low."}, "notes": ["The force constants are from frozen waves at 12 distinct wavevectors, on a superlattice that is at least 12 Å across.", "The LO–TO splitting is from Born charges and ε∞ found by perturbation theory with r²SCAN.", "The optical frequencies at Γ are without the shift of the longitudinal modes.", "The sums over the modes are given whether or not the crystal survives to each temperature, and leave out anharmonicity and thermal expansion.", "An instability between the calculated wavevectors could be missed, as could a weak one to a uniform strain.", "The Debye temperature is that of a Debye spectrum with the same mean frequency, and can lie far from the usual one, which rests on the sound waves.", "The dispersion's lines are in the reciprocal axes of the conventional cell, and run from Γ up to the wave that doubles the primitive cell. A point with * is interpolated, which is least sure for the lowest branches, and can make a real mode imaginary. At ζ = 0 the longitudinal modes have their shift for that direction.", "Wavevectors q are in the reciprocal axes of the conventional cell.", "The remaining notes are on the crystal's structure and ground state.", "The gap in r²SCAN is typically 20 to 30% too narrow, by our tests."], "structure": {"cell": {"a": 6.378, "b": 3.935, "c": 7.322, "beta": 110.66}, "sites": [["Y", "2e", 0.1879, 0.25, 0.4343], ["Sc", "2e", 0.1562, 0.25, 0.9269], ["O", "2e", 0.9691, 0.25, 0.1038], ["O", "2e", 0.9861, 0.25, 0.6333], ["Se", "2e", 0.5328, 0.25, 0.2551]], "relaxed_in": "r²SCAN", "starting_structure": "a calculated one from the Alexandria database"}, "values": {"has_imaginary_modes": false, "highest_frequency_cm-1": 644, "optical_frequencies_at_gamma_cm-1": [77, 80, 95, 112, 133, 150, 159, 160, 171, 193, 203, 204, 278, 280, 326, 331, 382, 385, 392, 440, 470, 480, 483, 522, 558, 560, 567], "highest_longitudinal_frequency_at_gamma_cm-1": 619, "frequencies_at_zone_boundary_cm-1": {"q = (1/2, 0, 0)": [40, 50, 65, 81, 89, 120, 131, 141, 152, 156, 164, 170, 179, 193, 206, 265, 298, 327, 341, 364, 381, 395, 447, 479, 484, 516, 526, 568, 577, 618], "q = (0, 0, 1/2)": [56, 63, 73, 91, 103, 116, 124, 127, 144, 163, 172, 174, 178, 203, 220, 258, 280, 307, 331, 359, 391, 438, 438, 448, 521, 527, 557, 559, 566, 598], "q = (1/2, 0, 1/2)": [67, 67, 81, 94, 103, 108, 117, 123, 136, 139, 171, 177, 184, 203, 232, 258, 284, 317, 334, 359, 391, 437, 450, 484, 513, 522, 528, 530, 560, 582], "q = (0, 1/2, 0)": [90, 90, 117, 117, 128, 128, 150, 150, 168, 168, 192, 192, 220, 220, 295, 295, 314, 314, 338, 338, 355, 355, 408, 408, 486, 486, 570, 570, 638, 638], "q = (1/2, 1/2, 1/2)": [93, 93, 112, 112, 132, 132, 150, 150, 157, 157, 195, 195, 230, 230, 298, 298, 326, 326, 333, 333, 369, 369, 414, 414, 442, 442, 581, 581, 639, 639], "q = (0, 1/2, 1/2)": [96, 96, 106, 106, 143, 143, 153, 153, 160, 160, 194, 194, 211, 211, 297, 297, 318, 318, 336, 336, 372, 372, 409, 409, 447, 447, 598, 598, 640, 640], "q = (1/2, 1/2, 0)": [103, 103, 109, 109, 130, 130, 150, 150, 168, 168, 184, 184, 212, 212, 297, 297, 318, 318, 338, 338, 352, 352, 419, 419, 492, 492, 557, 557, 644, 644]}, "dispersion_cm-1": {"(ζ, 0, 0)": {"ζ = 0": [0, 0, 0, 77, 80, 95, 112, 133, 156, 159, 160, 171, 203, 204, 227, 278, 280, 326, 331, 382, 386, 392, 442, 480, 483, 522, 525, 558, 567, 619], "ζ = 1/4*": [26, 33, 72, 80, 80, 92, 124, 137, 141, 157, 163, 176, 198, 205, 210, 267, 293, 326, 335, 375, 381, 393, 445, 479, 484, 519, 525, 567, 569, 619], "ζ = 1/2": [40, 50, 65, 81, 89, 120, 131, 141, 152, 156, 164, 170, 179, 193, 206, 265, 298, 327, 341, 364, 381, 395, 447, 479, 484, 516, 526, 568, 577, 618]}, "(0, ζ, 0)": {"ζ = 0": [0, 0, 0, 80, 95, 99, 112, 133, 150, 159, 160, 171, 193, 203, 204, 278, 280, 326, 331, 385, 392, 440, 470, 478, 480, 522, 558, 560, 567, 569], "ζ = 1/4": [48, 73, 91, 101, 109, 127, 136, 156, 157, 162, 174, 188, 198, 202, 259, 288, 299, 311, 323, 361, 378, 398, 418, 441, 461, 525, 559, 574, 609, 623], "ζ = 1/2": [90, 90, 117, 117, 128, 128, 150, 150, 168, 168, 192, 192, 220, 220, 295, 295, 314, 314, 338, 338, 355, 355, 408, 408, 486, 486, 570, 570, 638, 638]}, "(0, 0, ζ)": {"ζ = 0": [0, 0, 0, 77, 80, 112, 116, 133, 151, 159, 160, 171, 203, 204, 207, 278, 294, 326, 331, 382, 392, 395, 455, 480, 483, 522, 558, 559, 567, 595], "ζ = 1/4*": [35, 44, 75, 77, 86, 106, 122, 139, 140, 149, 173, 173, 197, 204, 212, 269, 287, 317, 331, 368, 386, 422, 453, 453, 508, 525, 558, 562, 564, 597], "ζ = 1/2": [56, 63, 73, 91, 103, 116, 124, 127, 144, 163, 172, 174, 178, 203, 220, 258, 280, 307, 331, 359, 391, 438, 438, 448, 521, 527, 557, 559, 566, 598]}}, "density_of_states": {"bin_width_cm-1": 40, "percent_of_modes": [0, 4, 13, 13, 11, 6, 3, 9, 7, 5, 6, 5, 3, 4, 6, 4, 1]}, "mean_frequency_cm-1": 292, "mean_frequency_by_element_cm-1": {"Y": 183, "Sc": 267, "O": 442, "Se": 126}, "debye_temperature_of_the_mean_frequency_K": 560, "widest_gap_cm-1": 0, "zero_point_energy_meV_per_atom": 54.3, "vibrational_free_energy_meV_per_atom": {"50 K": 54, "100 K": 52, "200 K": 40, "298 K": 20, "600 K": -81, "1000 K": -272}, "vibrational_entropy_J_per_K_mol_atoms": {"50 K": 1.8, "100 K": 6.6, "200 K": 16.1, "298 K": 23.7, "600 K": 39.4, "1000 K": 51.7}, "isochoric_heat_capacity_J_per_K_mol_atoms": {"50 K": 4.1, "100 K": 10.1, "200 K": 17.3, "298 K": 20.6, "600 K": 23.7, "1000 K": 24.5}, "isochoric_specific_heat_at_298_K_J_per_g_K": 0.421, "mean_on_site_force_constant_N_per_m": {"Y": 212, "Sc": 227, "O": 200, "Se": 86}, "rms_displacement_along_one_axis_at_298_K_Å": {"Y": 0.072, "Sc": 0.078, "O": 0.079, "Se": 0.094}, "rms_displacement_along_one_axis_at_0_K_Å": {"Y": 0.036, "Sc": 0.043, "O": 0.054, "Se": 0.044}, "rms_displacement_by_axis_at_298_K_Å": {"Y": {"a": 0.076, "b": 0.068, "c": 0.069}, "Sc": {"a": 0.086, "b": 0.079, "c": 0.074}, "O": {"a": 0.091, "b": 0.072, "c": 0.073}, "Se": {"a": 0.089, "b": 0.108, "c": 0.092}}}, "ground_state": {"method": "r²SCAN", "program": "dft", "energy_above_hull_meV_per_atom": 5, "magnetic_order": "none"}, "notes_on_the_results": {"notes": ["The zone's boundary is listed only where a wave doubles the cell. The softest mode there has 45% of its kinetic energy on Y, 30% on Sc and 19% on O, and moves the atoms mostly along b.", "The spectrum has no gap wider than 6 cm⁻¹."]}, "run_times": {"this_property": ["r²SCAN single point, 21 runs (10 atoms, 96 k-points): 14 to 23 s each on 4 vCPUs (AMD EPYC), summing to 6.5 min.", "r²SCAN single point, 94 runs: from 12 s (20 atoms, 48 k-points) to 27 s (40 atoms, 24 k-points) on 16 vCPUs, summing to 26 min.", "r²SCAN DFPT permittivity and Born charges with their ground state (10 atoms, 54 k-points, further k-points of its own for the field's response): 19 s on 16 vCPUs (AMD EPYC).", "phonopy, phonon spectrum and thermal properties from given force constants (10 atoms): 3 s on 4 vCPUs (AMD EPYC).", "phonopy, phonon density of states from given force constants (10 atoms): 2 s on 4 vCPUs (AMD EPYC).", "phonopy, phonon dispersion from given force constants (10 atoms): 2 s on 4 vCPUs (AMD EPYC).", "Together these used 7.6 vCPU-hours."]}}